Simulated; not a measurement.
{"formula": "Y2MnRu3", "space_group": "R-3m", "property": "Mössbauer parameters", "of": {"nucleus": "99Ru"}, "method": {"name": "r²SCAN", "program": "dft", "known_error": "In our tests its isomer shifts missed 11 measured ones by 0.06 mm/s on average, of a range of 1.9."}, "notes": ["The parameters are for atoms at rest. Velocities are for the γ ray of 89.4 keV. The coupling is eQVzz, for the excited level's tabulated quadrupole moment Q of +231 mb (Stone, IAEA, INDC(NDS)-0833, 2021).", "The hyperfine field rests on the calculated magnetic order, leaves out its orbital and dipolar parts, which can be as large, and isn't given as a value. In our tests on two oxides, with parallel spins, it was 0.9 and 2.9 times the measured one.", "The isomer shift is against Ru metal, from the density at the nucleus by a straight line that is fitted to the measured shifts of 11 sites. Four of those are complex ions, which we calculated in salts of our own choice. We haven't compared this nucleus's calculated couplings with measured ones.", "The gradients are those of the magnetic state, whose order, uneven filling of the orbitals or slight distortion can give a site a gradient or an asymmetry that the structure's symmetry forbids.", "The remaining notes are on the crystal's structure and ground state.", "r²SCAN can give a metal moments that are too large, or that the real one lacks, and can choose the wrong order."], "values": {"sites": {"Ru": {"isomer_shift_mm_per_s": 0.12, "quadrupole_coupling_mm_per_s": -0.23, "Vzz_1e21_V_per_m2": -3.03, "asymmetry": 0.16, "Vzz_axis": "at 21° to its shortest bond (to Mn)", "contact_hyperfine_field_T": null}}}, "structure": {"cell": {"a": 5.362, "c": 12.888}, "sites": [["Y", "6c", 0, 0, 0.3765], ["Mn", "3a", 0, 0, 0], ["Ru", "9d", 0.5, 0, 0.5]], "relaxed_in": "r²SCAN", "starting_structure": "a calculated one from the Alexandria database"}, "ground_state": {"method": "r²SCAN", "program": "dft", "energy_above_hull_meV_per_atom": 0, "magnetic_order": "ferromagnetic"}, "notes_on_the_results": {"notes": ["At Ru the calculation gives a contact hyperfine field of −1.8 T, counted as positive along the crystal's net spin moment.", "By Löwdin's projections, Ru's d orbitals hold 7.40 electrons, and dxy + dx²−y² − (dxz + dyz)/2 − dz² is +0.13, with z along the axis of Vzz. These counts move charge from anions to cations, so they compare only between sites with like neighbours, and to about 0.03 electron. A positive imbalance makes Vzz more positive, but uneven p orbitals, which aren't counted, often outweigh it."]}, "run_times": {"this_property": ["r²SCAN single point with electric field gradients, 2 runs (6 atoms, spin-polarised): 30 s (12×12×12 k-mesh) and 46 s (16×16×16 k-mesh) on 16 vCPUs (AMD EPYC).", "r²SCAN single point (6 atoms, 1,024 k-points, spin-polarised): 34 s on 4 vCPUs (AMD EPYC).", "Together these used 23 vCPU-minutes."]}}